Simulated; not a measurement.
{"formula": "AlVTe2O8", "space_group": "P2_1/c", "property": "relaxed structure and ground state", "method": {"name": "optB86b-vdW", "program": "VASP 6.6.1", "in_general": "The crystal is relaxed with density functional theory in VASP, a plane-wave PAW code, using optB86b-vdW, a nonlocal van der Waals functional, with spin. DFT starts from a learned potential's guess (PET-MAD or PET-OMat) where that lies near the starting structure, and from the starting structure too where the guess goes far. A few collinear magnetic orders are tried wherever a moment survives, and the relaxation keeps the starting symmetry unless such an order lowers it. All this is at 0 K, for perfectly ordered crystals, without zero-point energy, spin–orbit coupling or a Hubbard U. VASP gives the energies, forces and stresses, and our own optimiser moves the atoms and the cell, with the stress corrected for the finite cutoff."}, "values": {"volume_Å3_per_atom": 12.81, "density_g_per_cm3": 4.98, "formation_energy_eV_per_atom": -1.964, "band_gap_eV": 2.55, "least_direct_gap_eV": 2.57, "magnetic_order": "none"}, "structure": {"cell": {"a": 7.866, "b": 4.832, "c": 17.606, "beta": 113.22}, "sites": [["Al", "4e", 0.0113, 0.2435, 0.1759], ["V", "4e", 0.2789, 0.2259, 0.4287], ["Te", "4e", 0.2051, 0.6725, 0.0676], ["Te", "4e", 0.3375, 0.7435, 0.7806], ["O", "4e", 0.0328, 0.0863, 0.5787], ["O", "4e", 0.0999, 0.0481, 0.9028], ["O", "4e", 0.0999, 0.5597, 0.2512], ["O", "4e", 0.2225, 0.5684, 0.8622], ["O", "4e", 0.2344, 0.0659, 0.2119], ["O", "4e", 0.3384, 0.1084, 0.5335], ["O", "4e", 0.3783, 0.599, 0.18], ["O", "4e", 0.4532, 0.1207, 0.9181]], "relaxed_in": "optB86b-vdW", "starting_structure": "a measured one from the Crystallography Open Database", "before_relaxation": {"space_group": "P2_1/c", "cell": {"a": 7.935, "b": 4.841, "c": 17.697, "beta": 112.86}, "sites": [["Al", "4e", 0.0121, 0.2488, 0.1756], ["V", "4e", 0.2713, 0.2241, 0.4285], ["Te", "4e", 0.2065, 0.6642, 0.0697], ["Te", "4e", 0.3295, 0.7344, 0.7791], ["O", "4e", 0.0339, 0.0806, 0.5798], ["O", "4e", 0.0967, 0.0465, 0.9007], ["O", "4e", 0.0995, 0.5707, 0.2507], ["O", "4e", 0.2224, 0.5689, 0.8616], ["O", "4e", 0.2324, 0.0759, 0.2144], ["O", "4e", 0.3317, 0.1088, 0.534], ["O", "4e", 0.3723, 0.6117, 0.1797], ["O", "4e", 0.4444, 0.1263, 0.9202]]}}, "measured": ["Measured at 298 K: a = 7.935 Å, b = 4.841 Å, c = 17.697 Å and β = 112.86° (Bae et al., Inorganic Chemistry, 2016; COD 4344686). The relaxed volume is 1.8% smaller. In the measured cell, the relaxed fractional coordinates put every atom within 0.10 Å of its measured place."], "notes_on_the_results": {"notes": ["Relaxed AlVTe₂O₈: space group P2_1/c, 48 atoms in the primitive cell, 12.81 Å³ per atom, 4.98 g/cm³", "Neighbours: Al has 6 O at 1.83 to 2.02 Å [AlO₆ octahedron, uneven bonds, angles 81 to 100°]. V has 4 O at 1.63 to 1.81 Å [VO₄ tetrahedron, uneven bonds]. Te1 has 3 O (1 at 1.91, 1 at 1.94 and 1 at 1.95 Å) [TeO₃ trigonal pyramid]. Te2 has 4 O at 1.89 to 2.15 Å. O1 and O5 have 1 Te at 1.89 to 1.91 Å and 1 Al at 1.83 to 1.97 Å (Te–O–Al 132 to 135°). O2 has 1 V at 1.70 Å and 1 Al at 1.93 Å (V–O–Al 139°). O3 has 2 Al at 1.96 and 2.02 Å and 1 Te at 1.98 Å. O4 has 1 V at 1.78 Å, 1 Al at 1.92 Å (V–O–Al 124°) and 1 Te at 2.15 Å. O6 has 1 V at 1.81 Å and 1 Te at 1.95 Å (V–O–Te 125°). O7 has 2 Te at 1.94 and 2.06 Å (122° apart). O8 has 1 V at 1.63 Å. The shortest Al–V distance is 3.27 Å and Al–Al 3.61 Å.", "The strongest bonds, judged by their lengths, form layers, and the shortest contact between those is Te–O at 2.64 Å.", "Formation energy: −1.964 eV per atom, from fcc Al (space group Fm-3m), bcc V (space group Im-3m), trigonal Te (space group P3_121) and O₂ molecules.", "Magnetism: no moments survive from a start with parallel spins.", "Band gap (optB86b-vdW): 2.55 eV, indirect, from a point near k = (0, 0.26, 0) to the zone-boundary point k = (0.5, 0, −0.5). The least direct gap is 2.57 eV, at a point near k = (0.43, 0, −0.6). Here k is in the reciprocal axes of the conventional cell."]}, "run_times": {"this_calculation": ["The learned potential PET-OMat, first guess at the structure, which DFT may not use (48 atoms): 19 s on 4 vCPUs (AMD EPYC).", "VASP, optB86b-vdW single point (48 atoms, 8 k-points, spin-polarised, light settings): 10 min on 32 vCPUs (Intel Xeon).", "The learned potential PET-OMat, finite-difference Hessian to precondition DFT's relaxation, 2 runs (48 atoms): 12 to 16 s each on 4 vCPUs (Intel Xeon).", "VASP, optB86b-vdW relaxation, 2 runs (48 atoms): 19 min (36 k-points, 3 steps) and 42 min (8 k-points, 8 steps) on 32 vCPUs.", "VASP, optB86b-vdW single point with band energies (48 atoms, 18 k-points, bands at 97 k-points): 31 min on 32 vCPUs (AMD EPYC).", "Together these used 55 vCPU-hours."]}}